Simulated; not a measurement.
{"material": "amorphous SiO₂/largely crystalline HfO₂ with an oxide layer of 50% Ca and 50% Mg", "family": "dipole layers between amorphous silica and largely crystalline hafnia", "design": {"dopant": "Mg", "codopant": "Ca", "share": 50}, "added_cations_1e14_per_cm2": {"Ca": 3.63, "Mg": 3.63}, "method": "Learned potentials made this structure. NEP89 quenched the two films, and PET-MAD relaxed them, and then, with every mass set to 25 u, melted the middle of the stack at 5000 K, held it at 3200 K for 4.5 ps, cooled it to 1400 K in 9 ps and then to 100 K, and relaxed it. r²SCAN at 500 eV (PAW, Γ point, dipole correction) then relaxed it for up to 12 steps, towards 0.12 eV/Å. Atoms tagged 0 stayed where the potentials put them, and those tagged 2 moved as one body. The undoped stacks' and crystalline oxides' values were calculated beforehand in the DFT code, with the same PAW files. A threshold shift is the vacuum step of a blank, which is the same stack with a layer of HfO₂, less this stack's.", "check_against_measurements": "This method missed its check: for six elements, differences between mean shifts were 0.32 V off, where 0.25 was allowed and predicting no change gives 0.44. That supports a large change's direction, and not its size. The other quantities are unchecked. No measured shift was compared for Ca.", "limits": "There is no silicon channel, gate metal or fixed charge, and the layer was put at the interface by hand. The potentials have no explicit long-range electrostatics. PET-MAD's energies favour large dipoles more than r²SCAN's do, so it probably exaggerates differences between layers. The slab's free faces can set its gap. The melt's height is fixed by an assumed volume for each oxide, which the added thickness mostly repeats.", "note": "This is one small glass. Its step scatters from glass to glass by 0.6 to 1.2 V, depending on the layer, so only the mean of many is a prediction. A state's shares are as the DFT code divides it among the atoms, and another division would give other shares.", "zero_of_the_shifts": "The blank only adds HfO₂ to HfO₂, which should shift nothing, yet its vacuum step lies 0.26 ± 0.05 V from that of the stack with no layer, for an unknown cause. So the zero of these shifts is unsure by about that much, and those from the blank were mostly more negative than the measured ones.", "threshold_shift_of_all_cells_V": {"mean": -0.598, "standard_error": 0.076, "cells": 128, "mean_from_the_stack_with_no_layer": -0.333}, "r2SCAN": {"vacuum_step_hafnia_less_silica_eV": -0.589, "slab_gap_eV": 4.388, "highest_filled_state_shares": {"Si": 0.0, "O": 0.95, "Hf": 0.05, "Mg": 0.0, "Ca": 0.0}, "lowest_empty_state_shares": {"Si": 0.05, "O": 0.53, "Hf": 0.34, "Mg": 0.04, "Ca": 0.03}, "threshold_shift_V": -1.105, "largest_force_left_eV_per_angstrom": 0.106, "dopants": {"Ca": {"effective_coordination_number": 5.09, "oxygen_bond_angstrom": 2.388, "share_of_its_oxygens_on_Si": 0.78, "share_of_its_oxygens_on_Hf": 0.39}, "Mg": {"effective_coordination_number": 4.35, "oxygen_bond_angstrom": 2.005, "share_of_its_oxygens_on_Si": 0.69, "share_of_its_oxygens_on_Hf": 0.56}}, "Si_O_Si_bridges": 39, "oxygens_on_one_Si": 18, "O_O_bonds": 0}, "structure_from_the_learned_potentials": {"cell_angstrom": [10.5, 10.5, 28.0], "elements": "Si O O O O O Si O O O O O Si Si O Si O O O Si O O O Si O Si Si Si O O Si Si O Si Si Si O O O Si Si O Si O O Si O O O O O Si O Si O O O O Si O Si O Si O O O O O O O O O O O O O O O Hf Hf O O O O O Hf Hf Hf Hf O O O O O O O Hf O Hf Hf O Hf O Hf Hf O O O O O Hf O O O O O O Hf O O O Hf O O Hf Hf O Hf O O Hf O Hf Hf O Hf O O O O O O Hf Hf O Mg Mg O O Ca Mg Ca O Ca O O Ca Mg O O", "tags": "1101111100111111100001001000011101100010000010000010101010100010111001111112221212212121112122112122222122211121121221121211111222122122111222111111111111111111", "positions_angstrom": [[9.04, 4.254, 12.573], [9.895, 6.887, 10.731], [5.498, 1.942, 7.662], [3.35, 5.608, 13.31], [5.756, 3.74, 14.331], [1.067, 6.32, 12.725], [1.968, 6.204, 9.182], [9.048, 7.142, 17.215], [8.62, 5.064, 6.562], [3.021, 6.167, 7.868], [5.213, 2.93, 11.819], [5.945, 5.541, 12.253], [2.292, 5.32, 12.116], [6.081, 4.029, 12.658], [5.617, 7.264, 14.499], [6.964, 3.605, 15.47], [4.853, 8.601, 11.538], [2.45, 4.68, 5.659], [6.457, 4.384, 7.891], [3.416, 8.642, 6.123], [3.221, 0.674, 7.302], [8.44, 5.754, 9.007], [1.993, 8.897, 6.919], [6.089, 3.212, 6.84], [9.77, 8.326, 12.879], [8.752, 9.887, 7.184], [2.376, 6.126, 6.354], [6.188, 8.374, 7.674], [5.011, 3.895, 5.836], [3.824, 1.773, 9.782], [9.746, 5.466, 9.889], [4.61, 1.534, 11.216], [9.232, 0.253, 5.885], [6.077, 9.324, 10.788], [10.109, 6.849, 12.327], [0.744, 7.982, 7.446], [3.233, 3.182, 7.655], [9.786, 8.64, 7.357], [1.202, 7.656, 8.979], [7.53, 5.58, 7.678], [8.826, 3.444, 6.463], [0.48, 1.343, 7.502], [0.002, 1.269, 5.943], [3.533, 9.895, 5.093], [0.665, 5.184, 9.124], [3.462, 3.5, 6.055], [7.404, 2.807, 5.992], [4.726, 8.61, 7.056], [8.807, 0.345, 8.504], [3.287, 2.171, 5.149], [3.158, 8.105, 13.41], [3.953, 1.818, 8.204], [10.066, 3.452, 13.52], [2.821, 0.724, 5.696], [9.568, 4.318, 11.021], [9.991, 2.781, 5.536], [7.629, 3.51, 12.595], [9.069, 2.975, 8.005], [4.986, 7.268, 15.964], [6.768, 6.92, 7.256], [9.789, 1.638, 8.562], [0.836, 6.633, 6.515], [0.341, 9.493, 13.528], [7.237, 9.408, 7.01], [3.499, 0.961, 12.212], [10.27, 1.52, 10.099], [8.98, 5.875, 12.986], [3.229, 7.18, 5.442], [1.272, 0.677, 5.182], [7.497, 9.094, 11.517], [5.779, 0.458, 10.809], [6.176, 8.717, 9.249], [9.952, 0.31, 13.76], [8.843, 5.309, 19.162], [8.872, 1.915, 19.279], [10.014, 5.436, 22.858], [1.957, 5.441, 22.897], [7.525, 3.693, 21.089], [2.188, 1.888, 17.338], [0.809, 0.186, 22.478], [6.118, 2.042, 18.953], [10.051, 3.685, 20.901], [1.958, 8.935, 22.897], [3.757, 8.385, 16.079], [4.758, 5.447, 22.839], [10.275, 0.126, 18.754], [3.389, 8.94, 21.363], [10.276, 3.718, 18.875], [2.42, 5.379, 17.535], [3.683, 9.154, 19.136], [4.76, 1.947, 22.841], [0.914, 8.912, 18.983], [10.051, 7.187, 20.901], [4.8, 7.192, 20.881], [1.502, 2.372, 15.367], [3.588, 2.03, 19.185], [8.642, 5.443, 21.385], [1.373, 5.264, 15.339], [8.641, 1.943, 21.385], [0.809, 7.188, 22.48], [7.527, 7.195, 21.09], [6.05, 0.195, 22.473], [4.758, 8.944, 22.837], [2.474, 9.128, 17.546], [0.81, 3.687, 22.48], [2.271, 0.187, 21.079], [4.798, 3.69, 20.884], [3.669, 0.434, 17.179], [6.476, 3.851, 17.097], [3.648, 3.474, 17.014], [6.051, 3.694, 22.472], [9.251, 3.326, 17.145], [1.657, 7.244, 17.163], [7.198, 5.445, 22.902], [0.876, 1.88, 18.936], [2.273, 3.69, 21.082], [10.014, 8.943, 22.857], [7.741, 8.754, 17.209], [1.181, 3.781, 17.383], [1.96, 1.936, 22.897], [8.139, 4.698, 15.326], [6.051, 7.195, 22.469], [6.54, 10.36, 17.789], [0.93, 5.527, 19.015], [2.314, 7.171, 14.817], [0.078, 3.753, 15.488], [1.158, 0.11, 17.161], [3.39, 1.94, 21.365], [7.201, 1.946, 22.907], [7.523, 0.196, 21.091], [4.837, 3.598, 18.645], [7.198, 8.946, 22.903], [3.389, 5.442, 21.365], [4.872, 0.306, 18.781], [2.27, 7.19, 21.078], [8.641, 8.946, 21.384], [8.841, 8.947, 19.146], [8.977, 0.281, 17.14], [7.458, 2.028, 15.56], [4.798, 0.193, 20.884], [10.018, 1.937, 22.854], [10.049, 0.183, 20.898], [10.306, 7.205, 18.787], [7.659, 1.8, 17.681], [0.955, 8.687, 14.785], [8.018, 5.418, 17.269], [3.197, 9.549, 12.219], [6.189, 7.368, 17.073], [3.91, 5.979, 16.069], [7.498, 7.822, 13.551], [8.621, 0.416, 15.123], [3.382, 3.802, 14.661], [1.203, 9.863, 12.194], [1.07, 1.828, 12.105], [2.662, 6.02, 10.639], [7.86, 9.152, 15.313], [9.466, 9.897, 10.826], [4.689, 6.983, 12.746], [2.019, 3.78, 12.095], [3.718, 5.25, 19.071]]}, "structure_after_r2SCAN": {"cell_angstrom": [10.5, 10.5, 28.0], "elements": "Si O O O O O Si O O O O O Si Si O Si O O O Si O O O Si O Si Si Si O O Si Si O Si Si Si O O O Si Si O Si O O Si O O O O O Si O Si O O O O Si O Si O Si O O O O O O O O O O O O O O O Hf Hf O O O O O Hf Hf Hf Hf O O O O O O O Hf O Hf Hf O Hf O Hf Hf O O O O O Hf O O O O O O Hf O O O Hf O O Hf Hf O Hf O O Hf O Hf Hf O Hf O O O O O O Hf Hf O Mg Mg O O Ca Mg Ca O Ca O O Ca Mg O O", "tags": "1101111100111111100001001000011101100010000010000010101010100010111001111112221212212121112122112122222122211121121221121211111222122122111222111111111111111111", "positions_angstrom": [[8.953, 4.141, 12.328], [9.959, 6.818, 10.646], [5.498, 1.942, 7.662], [3.366, 5.439, 13.138], [5.672, 3.765, 14.06], [1.04, 6.146, 12.638], [1.947, 6.18, 9.131], [8.927, 7.069, 16.822], [8.62, 5.064, 6.562], [3.021, 6.167, 7.868], [5.071, 3.01, 11.621], [5.967, 5.583, 11.985], [2.266, 5.179, 11.994], [6.013, 4.069, 12.42], [5.537, 7.102, 14.268], [6.849, 3.533, 15.202], [4.925, 8.648, 11.562], [2.45, 4.68, 5.659], [6.457, 4.384, 7.891], [3.416, 8.642, 6.123], [3.221, 0.674, 7.302], [8.425, 5.811, 8.985], [1.993, 8.897, 6.919], [6.089, 3.212, 6.84], [9.797, 8.183, 12.828], [8.752, 9.887, 7.184], [2.376, 6.126, 6.354], [6.188, 8.374, 7.674], [5.011, 3.895, 5.836], [3.746, 1.667, 9.762], [9.76, 5.436, 9.775], [4.562, 1.529, 11.182], [9.232, 0.253, 5.885], [6.104, 9.379, 10.754], [10.106, 6.726, 12.238], [0.744, 7.982, 7.446], [3.233, 3.182, 7.655], [9.786, 8.64, 7.357], [1.207, 7.647, 8.972], [7.53, 5.58, 7.678], [8.826, 3.444, 6.463], [0.48, 1.343, 7.502], [0.002, 1.269, 5.943], [3.533, 9.895, 5.093], [0.658, 5.16, 8.984], [3.462, 3.5, 6.055], [7.404, 2.807, 5.992], [4.726, 8.61, 7.056], [8.807, 0.345, 8.504], [3.287, 2.171, 5.149], [3.021, 7.918, 13.134], [3.953, 1.818, 8.204], [9.925, 3.268, 13.253], [2.821, 0.724, 5.696], [9.548, 4.231, 10.817], [9.991, 2.781, 5.536], [7.52, 3.454, 12.29], [9.069, 2.975, 8.005], [4.898, 7.102, 15.724], [6.768, 6.92, 7.256], [9.789, 1.638, 8.562], [0.836, 6.633, 6.515], [0.334, 9.397, 13.424], [7.237, 9.408, 7.01], [3.529, 0.962, 12.264], [10.271, 1.507, 10.093], [8.938, 5.744, 12.801], [3.229, 7.18, 5.442], [1.272, 0.677, 5.182], [7.55, 9.134, 11.414], [5.782, 0.503, 10.794], [6.139, 8.734, 9.236], [9.866, 0.183, 13.536], [8.616, 5.168, 18.738], [8.652, 1.77, 18.907], [9.79, 5.292, 22.47], [1.733, 5.298, 22.509], [7.301, 3.55, 20.701], [2.0, 1.752, 17.03], [0.585, 0.043, 22.09], [5.9, 1.882, 18.565], [9.827, 3.542, 20.512], [1.734, 8.792, 22.509], [3.716, 8.253, 15.824], [4.534, 5.304, 22.451], [10.087, 0.008, 18.396], [3.165, 8.797, 20.974], [10.035, 3.572, 18.494], [2.234, 5.223, 17.201], [3.443, 9.029, 18.739], [4.536, 1.803, 22.452], [0.722, 8.789, 18.587], [9.827, 7.044, 20.513], [4.576, 7.049, 20.492], [1.366, 2.224, 14.991], [3.377, 1.882, 18.802], [8.418, 5.3, 20.997], [1.286, 5.097, 15.076], [8.417, 1.8, 20.996], [0.585, 7.045, 22.091], [7.303, 7.052, 20.701], [5.826, 0.052, 22.084], [4.534, 8.801, 22.448], [2.256, 9.014, 17.125], [0.586, 3.544, 22.091], [2.047, 0.044, 20.691], [4.574, 3.547, 20.496], [3.469, 0.305, 16.778], [6.311, 3.771, 16.788], [3.472, 3.327, 16.656], [5.827, 3.551, 22.084], [9.136, 2.986, 16.743], [1.524, 7.095, 16.81], [6.974, 5.302, 22.514], [0.678, 1.749, 18.625], [2.049, 3.547, 20.694], [9.79, 8.8, 22.468], [7.61, 8.667, 16.86], [0.997, 3.62, 17.062], [1.736, 1.793, 22.509], [8.048, 4.601, 15.086], [5.827, 7.052, 22.081], [6.322, 10.192, 17.424], [0.714, 5.384, 18.645], [2.256, 6.976, 14.594], [-0.053, 3.601, 15.202], [0.939, 0.028, 16.809], [3.166, 1.796, 20.977], [6.977, 1.803, 22.519], [7.299, 0.053, 20.702], [4.652, 3.459, 18.288], [6.974, 8.803, 22.515], [3.165, 5.299, 20.976], [4.647, 0.156, 18.396], [2.046, 7.047, 20.69], [8.417, 8.802, 20.995], [8.648, 8.817, 18.781], [8.763, 0.108, 16.781], [7.234, 1.926, 15.209], [4.574, 0.05, 20.496], [9.794, 1.794, 22.465], [9.825, 0.04, 20.51], [10.142, 7.081, 18.417], [7.451, 1.62, 17.322], [1.024, 8.672, 14.687], [7.666, 5.511, 16.952], [3.214, 9.535, 12.216], [6.138, 7.119, 16.809], [3.802, 5.849, 15.828], [7.387, 7.657, 13.254], [8.401, 0.313, 14.758], [3.292, 3.5, 14.312], [1.205, 9.8, 12.102], [0.99, 1.724, 12.148], [2.647, 5.924, 10.56], [7.664, 9.047, 14.957], [9.525, 9.899, 10.801], [4.602, 6.904, 12.526], [1.978, 3.644, 11.974], [3.523, 5.093, 18.73]]}, "run_times": ["melt and quench of 2 cells with the learned potential PET-MAD, 64 runs (160 atoms): 2,110 to 10,808 s each on 4 vCPUs (AMD EPYC, Intel Xeon).", "r²SCAN relaxation, 128 runs (160 atoms): 82 to 822 s each on 16 vCPUs (AMD EPYC, Intel Xeon).", "HSE06 single point, 4 runs (160 atoms): 378 to 899 s each on 16 vCPUs (AMD EPYC, Intel Xeon)."]}